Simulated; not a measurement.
{"formula": "Sc2GeSe4", "space_group": "Fd-3m", "property": "point defect", "of": {"defect": "F on Se's site"}, "method": {"name": "r²SCAN+rVV10 supercell at one k-point, searched from several starting structures in PBEsol, corrected for its size, and set against HSE06's band edges", "program": "VASP 6.6.1, with our DFT code for the band edges and the permittivity, and pydefect 0.10.1 for the correction"}, "notes": ["Charges from +1 to −1 were calculated, in a supercell of 56 atoms whose images lie 11.3 Å apart. There, at one mean-value k-point, away from Γ, VASP relaxed ten defect structures with PBEsol, and then, with r²SCAN+rVV10, the best at each charge that the defect held. A relaxation stops, often at its first step in the second functional, once it is predicted to gain under 4 meV more in the first or 8 meV in the second, and that gain is counted. One that runs out of steps may have up to 50 meV left. The size correction (after Kumagai and Oba) uses a static permittivity of 21.", "Only the nearest neighbours are listed, so longer bonds may be left out."], "caution": "Some of these results are doubtful; see the notes after them.", "structure": {"origin_choice": 2, "cell": {"a": 11.253}, "sites": [["Sc", "16c", 0, 0, 0], ["Ge", "8b", 0.375, 0.375, 0.375], ["Se", "32e", 0.2402, 0.2402, 0.2402]], "relaxed_in": "r²SCAN+rVV10", "starting_structure": "a calculated one from the Open Quantum Materials Database"}, "values": {"host_band_gap_eV": 1.25, "stable_charges": [1, 0], "transition_levels": [{"charges": "+1/0", "above_valence_band_eV": 1.22, "below_conduction_band_eV": 0.03}], "formation_energy_with_fermi_level_at_valence_band_top_eV": {"+1": 0.65, "0": 1.87}, "formation_energy_with_fermi_level_in_mid_gap_eV": 1.27, "growth_for_these_energies": {"favours_the_defect": "most", "chemical_potentials_from_elements_at_0_K_eV": {"F": -4.3, "Se": -0.48}, "in_equilibrium_with": ["the phases into which the crystal would decompose, in its place", "elemental Ge", "solid GeSe from Alexandria", "solid Sc₂Se₃ from the Materials Project", "solid ScF₃ from the Materials Project"]}, "unpaired_electrons": {"+1": 0, "0": 1}}, "ground_state": {"method": "r²SCAN+rVV10", "program": "our DFT code", "energy_above_hull_meV_per_atom": 88, "magnetic_order": "none"}, "notes_on_the_results": {"notes": ["Aligned by the mean electrostatic potential, HSE06's valence-band top lies 0.05 eV below r²SCAN+rVV10's, and its conduction-band bottom 0.38 eV above r²SCAN+rVV10's, whose gap is 0.82 eV with the supercell's settings. Unless it is said below, a deep level stays put while those edges move, so its depth changes by that edge's shift.", "At a charge of 0 the electron has a wide orbital made of the band's own states, so that electron's energy is counted from the conduction-band bottom, and moves with it from r²SCAN to HSE06.", "At a charge of +1, it has 3 Sc at 2.27 Å, where Se had 1 Ge at 2.63 Å and 3 Sc at 2.71 Å (of which 1 Ge is now 3.35 Å away), and lies 0.9 Å off the site. At a charge of 0, with one unpaired electron and 51% of the atoms' spin on eight Sc, it has 3 Sc at 2.26 Å, where Se had 1 Ge at 2.63 Å and 3 Sc at 2.71 Å (of which 1 Ge is now 3.35 Å away), and lies 0.8 Å off the site.", "These energies put the crystal 88 meV per atom above its competing phases of other formulas, so it is taken as level with them, which narrows the chemical potentials' range or fixes them.", "At a charge of −1 the extra electrons spread widely from each of the search's usual starting structures that settled in PBEsol, whose conduction band lies too low. So four distorted starting structures were relaxed again at a k-point where that band lies 0.17 eV higher. None gave a settled structure with those electrons localised in the gap. A DX centre isn't ruled out.", "With the Fermi level at the valence-band top, the formation energy is 3.17 eV at a charge of −1. By these runs that charge is never stable, and in a larger cell the defect may not keep it.", "F₂ is taken as no richer than at 1000 K and 1 bar, and all else is at 0 K. No growth is in equilibrium with so unstable a crystal. Its own atoms' chemical potentials are on average 0.09 eV higher than those that are used, and one element's may be many times that, which would shift the formation energies, but not the levels.", "The remaining notes are on the crystal's structure and ground state.", "Another structure of this formula, one built by analogy in space group Pnma, lies 16 meV per atom below the crystal.", "At its size, the gap in r²SCAN+rVV10 is typically 20 to 40% too narrow, by our tests, and can be under half the real one."], "on_the_method": {"known_error": "Twenty donors' levels were 0.15 eV from measured ones on average, but the seven deeper than 0.1 eV were 0.4 off and the worst 1.4; formation energies were 0.5 eV off for Schottky and Frenkel pairs, nearly all in halides, and a like calculation of neutral oxygen vacancies was 0.8 eV off."}}, "run_times": {"this_property": ["Our DFT code, r²SCAN single point, 2 runs (14 atoms): 8 s (3×3×3 k-mesh) and 10 s (5×5×5 k-mesh) on 4 vCPUs (AMD EPYC).", "Our DFT code, r²SCAN single point with band energies, 3 runs (14 atoms, 4×4×4 k-mesh): from 12 s (bands at 15 k-points) to 16 s (bands at 33 k-points) on 4 vCPUs (AMD EPYC), summing to 42 s.", "Our DFT code, HSE06 single point with band energies (14 atoms, 4×4×4 k-mesh, bands at 2 k-points): 1.9 min on 16 vCPUs (AMD EPYC).", "Our DFT code, r²SCAN single point with band energies (14 atoms, 4×4×4 k-mesh, bands at 4 k-points): 9 s on 4 vCPUs (AMD EPYC).", "Our DFT code, r²SCAN DFPT Γ-point phonons, permittivity and Born charges with their ground state (14 atoms, 4×4×4 k-mesh, 6×6×6 k-mesh for the density and further k-points of its own for the field's response): 73 s on 16 vCPUs (AMD EPYC).", "pydefect, finite-size charge corrections, 10 runs: 2 to 4 s each on 4 vCPUs, summing to 22 s.", "Its runs, timed or not, include those on the perfect crystal, and any on an element, but not those behind its hull of competing phases."]}}